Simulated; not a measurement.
{"formula": "C12H16CdN2O8", "space_group": "C2/m", "property": "spin–orbit splittings at the band edges", "method": {"name": "r²SCAN with spin–orbit coupling", "program": "dft", "known_error": "In our tests on 11 semiconductors with no atom heavier than tellurium, r²SCAN's split-off energies were typically 5% under the measured ones (in Carrier and Wei, arXiv:cond-mat/0403409), while its gaps are usually too narrow, and its spin splittings have had only one test against measurement (Sakano et al., arXiv:1205.3005)."}, "notes": ["The bands, and so the gap, were made self-consistent with spin–orbit coupling, with no atom moved.", "The crystal has an inversion, which with time reversal keeps every level twofold, so no band's spins are split.", "Coordinates of k are in the reciprocal axes of the conventional cell.", "The remaining notes are on the crystal's structure and ground state.", "In a crystal of molecules, the gap in r²SCAN+rVV10 was typically 35 to 45% narrower than by G₀W₀ in our tests."], "structure": {"cell": {"a": 14.27, "b": 6.737, "c": 8.45, "beta": 116.67}, "sites": [["N", "4i", 0.1595, 0, 0.251], ["H", "4i", 0.0839, 0, 0.4105], ["H", "4i", 0.2485, 0, 0.1138], ["H", "4i", 0.4189, 0, 0.3828], ["H", "4i", 0.4193, 0, 0.6831], ["H", "8j", 0.1032, 0.1689, 0.8214], ["H", "8j", 0.1056, 0.33, 0.9596], ["Cd", "2a", 0, 0, 0], ["C", "4i", 0.1594, 0, 0.4089], ["C", "4i", 0.2446, 0, 0.7395], ["C", "4i", 0.2512, 0, 0.5674], ["C", "4i", 0.2518, 0, 0.245], ["C", "4i", 0.347, 0, 0.3964], ["C", "4i", 0.347, 0, 0.5609], ["O", "4i", 0.154, 0, 0.7305], ["O", "4i", 0.3293, 0, 0.8802], ["O", "8j", 0.0597, 0.238, 0.8672]], "relaxed_in": "r²SCAN+rVV10", "starting_structure": "a measured one from the Crystallography Open Database"}, "values": {"r²SCAN_gap_without_the_coupling_eV": 3.68, "r²SCAN_gap_with_the_coupling_eV": 3.67, "valence_top_at": "zone-boundary point k = (0.5, 0.5, −0.5)", "conduction_bottom_at": "zone-boundary point k = (1, 0, 0)", "valence_spin_splitting_meV": 0, "valence_spin_splitting_coefficient_α_eV_Å": 0, "conduction_spin_splitting_meV": 0, "conduction_spin_splitting_coefficient_α_eV_Å": 0}, "ground_state": {"method": "r²SCAN+rVV10", "program": "dft", "energy_above_hull_meV_per_atom": 139, "magnetic_order": "none"}, "notes_on_the_results": {"notes": ["Without the coupling, neither edge is a threefold level that lies clear of the other bands, so no split-off energy is given.", "The remaining notes are on the crystal's structure and ground state.", "Its volume ends 6% smaller than in the measured structure from which it began. The calculation leaves out thermal and zero-point expansion."]}, "run_times": {"this_property": ["r²SCAN single point (39 atoms, 30 k-points): 8 s on 4 vCPUs (AMD EPYC).", "r²SCAN single point (39 atoms, 120 k-points): 7 s on 16 vCPUs (AMD EPYC).", "r²SCAN single point with band energies, 3 runs (39 atoms, 30 k-points): from 7 s (bands at 15 k-points) to 15 s (bands at 76 k-points) on 16 vCPUs (Intel Xeon), summing to 33 s.", "r²SCAN+SOC single point with band energies (39 atoms, 30 k-points, with a search for the band edges over many further k-points): 21 s on 16 vCPUs (AMD EPYC).", "Together these used 17 vCPU-minutes."]}}